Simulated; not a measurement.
{"material": "P2₁/m Pt₆Si₅(001) on P6/mmm YGa₂(0001)", "family": "joints between two conductors", "design": {"substrate": "YGa2", "film": "Pt6Si5", "fit": 1}, "method": "One abrupt interface between two stoichiometric slabs in vacuum, at 0 K, with the film strained to the substrate. Indices are on the axes of each space group's standard setting. Each crystal was relaxed beforehand in r²SCAN+rVV10 in VASP. The learned potential PET-MAD ranked its faces and endings, and with D3 chose the arrangement, and but for magnetic metals and some other magnets set the film's thinning and inner displacements and each slab's far face, which DFT holds as they are. r²SCAN+rVV10 in our DFT code (PAW, 480 eV, dipole correction) relaxed up to 6 Å on each side of the interface, and the same atoms of each slab alone, for up to three pairs of endings. The values are those of the pair with the highest work of separation less the cost of its two cuts, which is the potential's less what the bare slabs gain in DFT.", "check_against_measurements": {"summary": "The works were compared with published values for 30 pairs. The 6 pairs of solid elements, whose values rest on estimated surface energies, were 0.27 J/m² off (root mean square), but the 24 of a metal on a carbide, nitride or boride, mostly measured as liquid drops and then raised by 28% (the median by which the solid metals' calculated surface energies exceed their liquids' measured surface tensions), were 1.3 J/m² too high on average, and their differences hardly beat predicting none (1.15 against 1.26 J/m²). The work functions of 41 faces, nearly all of elements, were 0.31 eV off, and 0.11 eV too low on average. Works between other compounds, and the distance, are unchecked. About a fifth of the library was added after this comparison: most of its magnets, ordered alloys and semimetals, every crystal of over 24 atoms, and those with Pr, Nd or a noble gas.", "properties": {"work of separation": {"bar": "missed, with an error in a change of 1.18 J/m², against a bar of 0.45 and 1.44 for predicting no change", "least_change_taken_as_resolved": "1.45 J/m²"}, "contact potential": {"bar": "missed, with an error in a change of 0.41 eV, against a bar of 0.30 and 0.82 for predicting no change", "least_change_taken_as_resolved": "0.45 eV"}}}, "warnings": ["Nothing tests how far the two crystals would react in time, or whether this interface could be grown. Other faces, endings or oxygen contents can give very different values."], "substrate": {"formula": "YGa2", "space_group": "P6/mmm", "lattice_lengths_A": [4.164, 4.164, 4.111], "face": "(0001)", "cells_in_the_ending": 1, "outer_planes_before_relaxing": "Y, Ga₂ at 2.1 Å", "on_the_relaxed_bare_face": "each element's outermost atom lies at a depth of 0.0 Å for Y and 1.9 Å for Ga", "bare_work_function_eV": 3.73}, "film": {"formula": "Pt6Si5", "space_group": "P2_1/m", "lattice_lengths_A": [6.174, 3.518, 15.455], "face": "(001)", "cells_in_the_ending": 1, "outer_planes_before_relaxing": "Pt, PtSi at 0.4 Å, Si at 1.7 Å, PtSi at 2.6 Å", "on_the_relaxed_bare_face": "each element's outermost atom lies at a depth of 0.0 Å for Pt and 0.1 Å for Si", "note": "The lattice lengths are the unstrained crystal's, and the bare levels the strained film's.", "bare_work_function_eV": 5.13}, "fit": "2 cells of Pt₆Si₅(001) on 3 of YGa₂(0001), with [1-10] along [1-100], in 45.0 Å² and 71 atoms; the film is strained by +2.5% and +1.2% in the plane and −1.1% along its normal", "values": {"work_of_separation_J_per_m2": 3.43, "shortest_distance_across_A": 2.76, "contact_potential_eV": 1.4}, "standard_errors": {}, "definitions": {"work_of_separation_J_per_m2": "The energy to part the interface into two relaxed slabs, with the film still strained.", "shortest_distance_across_A": "The shortest distance between an atom of the substrate and one of the film.", "contact_potential_eV": "The film's work function less the substrate's, on the bare faces that join."}, "search": ["the learned potential PET-MAD, with D3's dispersion, relaxed 48 placings of 6 pairs of endings, and has a work of separation of 3.52 J/m² for this one", "YGa₂ ends, before relaxing and in one cell of its face, in Y, Ga₂ at 2.1 Å", "Pt₆Si₅ ends, before relaxing and in one cell of its face, in Pt, PtSi at 0.4 Å, Si at 1.7 Å, PtSi at 2.6 Å"], "other_endings": ["in the same DFT with Pt₆Si₅ ending in PtSi, Pt at 0.4 Å, Pt at 2.0 Å, PtSi at 2.3 Å, which ranks 0.12 J/m² behind: contact potential +1.48 eV and work of separation 3.52 J/m², with a bare work function of 5.21 eV for Pt₆Si₅ and Pt–Y nearest across (its joined cell's furthest atom, of Si, moved 0.99 Å)", "in the same DFT with Pt₆Si₅ ending in Si, PtSi at 0.8 Å, Pt₂ at 2.5 Å, which ranks 0.23 J/m² behind: contact potential +1.41 eV and work of separation 3.39 J/m², with a bare work function of 5.14 eV for Pt₆Si₅ and Pt–Y nearest across (its joined cell's furthest atom, of Si, moved 1.57 Å; less sure, for a rearranged joined cell)"], "bonding": "shortest distance across 2.76 Å (Pt–Y, the film's atom first); contacts within 1.17 times their covalent radii and 0.7 Å of both atoms' shortest: Pt–Y 20.0 per nm² at 2.76–3.32 Å, Si–Y 6.7 per nm² at 3.02–3.49 Å", "structure": {"cell_A": [[0.0, 7.212, 0.0], [-6.246, -3.606, 0.0], [0.0, 0.0, 40.32]], "symbols": "Ga Ga Y Ga Ga Y Ga Ga Y Ga Ga Y Ga Ga Y Ga Ga Y Ga Ga Y Ga Ga Y Ga Ga Y Pt Si Pt Si Pt Si Pt Pt Si Si Pt Pt Si Si Pt Pt Si Pt Si Pt Si Pt Pt Si Pt Si Pt Si Pt Pt Si Si Pt Pt Si Si Pt Pt Si Pt Si Pt Si Pt", "substrate_atoms": 27, "positions_from_the_learned_potential_A": [[-4.17, 2.4, 7.38], [-2.09, 1.2, 7.37], [-4.16, -0.0, 9.19], [-4.16, 2.4, 11.24], [-2.08, 1.2, 11.23], [-4.17, 0.01, 13.25], [-4.16, 2.41, 15.51], [-2.1, 1.2, 15.1], [-4.13, 0.0, 17.52], [-0.0, 2.4, 7.38], [-4.17, 4.8, 7.37], [-0.0, 7.21, 9.19], [-0.0, 2.4, 11.24], [-4.16, 4.81, 11.23], [-6.23, 3.57, 13.25], [-6.24, -1.18, 15.23], [-4.16, 4.8, 15.18], [-0.11, 0.18, 17.29], [-2.09, 6.01, 7.38], [-0.0, 4.8, 7.37], [-2.08, 3.6, 9.19], [-2.08, 6.01, 11.24], [-0.0, 4.81, 11.23], [-2.09, 3.63, 13.25], [-2.1, 5.99, 15.42], [-6.25, 1.22, 15.27], [-1.93, 3.37, 17.47], [-5.56, 2.46, 32.95], [-1.23, 2.19, 32.85], [-5.14, -1.85, 32.82], [-4.12, 3.59, 31.48], [-4.86, 1.25, 30.55], [-5.54, -1.17, 30.62], [-4.16, 3.66, 29.08], [-0.62, 1.14, 29.0], [-4.99, 1.49, 28.15], [-5.0, -2.12, 27.31], [-3.81, 3.07, 26.37], [-1.01, 1.77, 26.28], [-6.07, 3.36, 25.34], [-6.08, -0.25, 24.51], [-4.17, 3.65, 23.67], [-0.68, 1.23, 23.62], [-5.51, 2.39, 22.11], [-6.14, -0.02, 22.02], [-0.76, 1.36, 21.28], [-6.0, 3.24, 19.97], [-3.68, 2.83, 19.88], [-5.89, -1.13, 19.41], [-2.43, 4.27, 32.95], [-4.35, 0.39, 32.85], [-2.02, -0.04, 32.82], [-1.0, 5.39, 31.48], [-1.73, 3.05, 30.55], [-2.42, 0.64, 30.62], [-1.04, 5.46, 29.08], [-3.75, -0.67, 29.0], [-1.87, 3.29, 28.15], [-1.87, -0.31, 27.31], [-0.69, 4.87, 26.37], [-4.13, -0.03, 26.28], [-2.95, 5.17, 25.34], [-2.95, 1.56, 24.51], [-1.03, 5.47, 23.67], [-3.76, -0.65, 23.56], [-2.69, 4.71, 22.1], [-3.12, 1.71, 22.02], [-3.95, -0.33, 20.93], [-2.9, 5.08, 19.72], [-0.56, 4.64, 19.87], [-2.27, 0.95, 19.4]], "relaxed_positions_A": [[-4.17, 2.4, 7.38], [-2.09, 1.2, 7.37], [-4.16, -0.0, 9.19], [-4.16, 2.4, 11.24], [-2.08, 1.2, 11.23], [-4.17, 0.0, 13.27], [-4.17, 2.4, 15.52], [-2.1, 1.19, 15.15], [-4.13, -0.03, 17.54], [-0.0, 2.4, 7.38], [-4.17, 4.8, 7.37], [-0.0, 7.21, 9.19], [-0.0, 2.4, 11.24], [-4.16, 4.81, 11.23], [-6.23, 3.58, 13.25], [-6.23, -1.19, 15.28], [-4.15, 4.78, 15.22], [-0.12, 0.19, 17.36], [-2.09, 6.01, 7.38], [-0.0, 4.8, 7.37], [-2.08, 3.6, 9.19], [-2.08, 6.01, 11.24], [-0.0, 4.81, 11.23], [-2.08, 3.61, 13.26], [-2.08, 5.99, 15.44], [-6.24, 1.21, 15.29], [-1.93, 3.36, 17.51], [-5.59, 2.51, 33.01], [-1.26, 2.23, 32.91], [-5.17, -1.81, 32.88], [-4.16, 3.63, 31.54], [-4.89, 1.29, 30.61], [-5.57, -1.12, 30.68], [-4.19, 3.7, 29.14], [-0.65, 1.18, 29.06], [-5.02, 1.53, 28.2], [-5.03, -2.07, 27.37], [-3.84, 3.11, 26.43], [-1.04, 1.82, 26.34], [-6.1, 3.41, 25.4], [-6.11, -0.2, 24.56], [-4.21, 3.68, 23.72], [-0.71, 1.27, 23.68], [-5.52, 2.38, 22.18], [-6.12, -0.02, 22.08], [-0.78, 1.39, 21.34], [-6.01, 3.24, 20.04], [-3.68, 2.82, 19.92], [-5.88, -1.14, 19.46], [-2.46, 4.31, 33.01], [-4.38, 0.43, 32.91], [-2.05, -0.0, 32.88], [-1.03, 5.44, 31.54], [-1.77, 3.09, 30.61], [-2.45, 0.68, 30.68], [-1.07, 5.5, 29.14], [-3.78, -0.62, 29.06], [-1.9, 3.33, 28.2], [-1.9, -0.27, 27.37], [-0.72, 4.92, 26.43], [-4.16, 0.01, 26.34], [-2.98, 5.21, 25.4], [-2.98, 1.6, 24.56], [-1.05, 5.5, 23.72], [-3.78, -0.63, 23.64], [-2.71, 4.74, 22.16], [-3.13, 1.71, 22.08], [-3.93, -0.35, 21.01], [-2.9, 5.06, 19.78], [-0.56, 4.61, 19.92], [-2.27, 0.94, 19.46]], "largest_force_eV_per_A": 0.079}, "run_times": ["structure search with the learned potential PET-MAD and D3 (71 atoms): 234 s on 16 vCPUs (AMD EPYC).", "r²SCAN+rVV10 relaxation of a slab in our DFT code, 6 runs (44 to 71 atoms): 87 to 421 s each on 16 vCPUs (Intel Xeon).", "r²SCAN+rVV10 single point of a slab in our DFT code, 6 runs (44 to 71 atoms): 57 to 264 s each on 16 vCPUs (Intel Xeon).", "r²SCAN+rVV10 relaxation of a slab in our DFT code (27 atoms): 105 s on 16 vCPUs (AMD EPYC).", "r²SCAN+rVV10 single point of a slab in our DFT code (27 atoms): 149 s on 16 vCPUs (Intel Xeon)."]}